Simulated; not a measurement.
{"formula": "La3Co2B2N3", "space_group": "I4/mmm", "property": "electric field gradients and quadrupole couplings", "method": {"name": "r²SCAN", "program": "dft", "known_error": "In our tests on 74 crystals, 83 quadrupole couplings of various elements lay typically 10% from the measured ones, and within 25% four times in five, though small ones can be far off."}, "notes": ["The gradients are for atoms at rest. Vzz is the tensor's principal value of largest size. A coupling is the size of eQVzz/h, for the isotope's tabulated quadrupole moment Q (Stone, IAEA, INDC(NDS)-0833, 2021). A site's number counts its element's sites in the structure's order.", "The remaining notes are on the crystal's structure and ground state.", "r²SCAN puts the magnetic metals Cr, Fe and Co too low in energy beside many of their compounds, so this crystal's energy above the hull may be too high."], "values": {"sites": {"La1": {"Vzz_1e21_V_per_m2": 2.62, "asymmetry": 0.0, "isotope": "139La", "quadrupole_coupling_size_MHz": 13.0, "highest_NQR_line_MHz": 2.8}, "La2": {"Vzz_1e21_V_per_m2": 0.54, "asymmetry": 0.0, "isotope": "139La", "quadrupole_coupling_size_MHz": 2.69, "highest_NQR_line_MHz": 0.576}, "Co": {"Vzz_1e21_V_per_m2": 4.54, "asymmetry": 0.0, "isotope": "59Co", "quadrupole_coupling_size_MHz": 46.2, "highest_NQR_line_MHz": 9.89}, "B": {"Vzz_1e21_V_per_m2": -1.18, "asymmetry": 0.0, "Vzz_axis": "along c (towards a neighbouring N)", "isotope": "11B", "quadrupole_coupling_size_MHz": 1.15, "highest_NQR_line_MHz": 0.577}, "N1": {"Vzz_1e21_V_per_m2": 0.93, "asymmetry": 0.0, "isotope": "14N", "quadrupole_coupling_size_MHz": 0.46, "highest_NQR_line_MHz": 0.345}, "N2": {"Vzz_1e21_V_per_m2": -0.08, "asymmetry": 0.0, "isotope": "14N", "quadrupole_coupling_size_MHz": 0.037, "highest_NQR_line_MHz": 0.028}}}, "structure": {"cell": {"a": 3.725, "c": 20.061}, "sites": [["La", "2a", 0, 0, 0], ["La", "4e", 0, 0, 0.3674], ["Co", "4d", 0, 0.5, 0.25], ["B", "4e", 0, 0, 0.2011], ["N", "2b", 0, 0, 0.5], ["N", "4e", 0, 0, 0.1271]], "relaxed_in": "r²SCAN", "starting_structure": "a calculated one from the Alexandria database"}, "ground_state": {"method": "r²SCAN", "program": "dft", "energy_above_hull_meV_per_atom": 23, "magnetic_order": "none"}, "notes_on_the_results": {"notes": ["By Löwdin's projections, B's p orbital along the axis of Vzz holds 0.87 electrons, and the two across it 0.84 each on average. These counts move charge from anions to cations, so they compare only between sites with like neighbours, and to about 0.03 electron. In our tests an imbalance of under 0.2 electron followed the gradient poorly.", "At La1, La2, Co, N1 and N2, a coarser mesh of k-points may change the gradient by up to a quarter, or by 0.04 × 10²¹ V/m² where it is small."]}, "run_times": {"this_property": ["r²SCAN single point with electric field gradients, 2 runs (10 atoms): 13 s (1,600 k-points) and 17 s (3,125 k-points) on 16 vCPUs (AMD EPYC).", "r²SCAN single point (10 atoms, 675 k-points): 24 s on 4 vCPUs (AMD EPYC).", "Together these used 9.6 vCPU-minutes."]}}